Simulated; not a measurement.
{"formula": "MgV6O15", "space_group": "Cm", "property": "band gap", "method": {"name": "HSE06, without phonons or spin–orbit coupling", "program": "dft", "known_error": "In our tests HSE06 and r²SCAN disagreed on which magnets are half-metals, as on Co₂MnSi and Co₂FeSi, and we have no test of one spin's gap against measurement."}, "notes": ["HSE06 exaggerates a metal's splitting of the spins, and can make a half-metal of one that really has no such gap, or no moments.", "The calculation keeps the crystal's symmetry, so it could miss a gap that needs orbitals or charges to order, or atoms to pair.", "The remaining notes are on the crystal's structure and ground state.", "r²SCAN+U can choose the wrong magnetic order, or give one to a crystal that really has none.", "A U can give moments to a compound with one d electron that really has none, as it does the metal SrVO₃, and VO₂, whose ions really pair."], "caution": "The crystal's structure or ground state is in some doubt; see the notes after the results.", "values": {"band_gap_eV": 0.0, "gap_of_one_spin_eV": 3.39, "sizes_of_the_largest_moments_within_atomic_spheres_μB": {"V": 0.71}}, "structure": {"cell": {"a": 15.398, "b": 3.565, "c": 10.127, "beta": 111.76}, "sites": [["Mg", "2a", 0.0072, 0, -0.0266], ["V", "2a", 0.0982, 0, 0.7084], ["V", "2a", 0.2767, 0, 0.0164], ["V", "2a", 0.326, 0, 0.7146], ["V", "2a", 0.6438, 0, 0.4896], ["V", "2a", 0.6914, 0, 0.1788], ["V", "2a", 0.857, 0, 0.4787], ["O", "2a", 0.0939, 0, 0.869], ["O", "2a", 0.1688, 0, 0.5525], ["O", "2a", 0.2269, 0, 0.173], ["O", "2a", 0.253, 0, 0.8305], ["O", "2a", 0.3499, 0, 0.534], ["O", "2a", 0.3876, 0, 0.0817], ["O", "2a", 0.4308, 0, 0.8463], ["O", "2a", 0.5419, 0, 0.3761], ["O", "2a", 0.5749, 0, 0.0913], ["O", "2a", 0.6204, 0, 0.6739], ["O", "2a", 0.7153, 0, 0.3812], ["O", "2a", 0.7427, 0, 0.028], ["O", "2a", 0.805, 0, 0.6693], ["O", "2a", 0.8654, 0, 0.3277], ["O", "2a", 0.9847, 0, 0.6005]], "relaxed_in": "r²SCAN+U (U = 1 eV on V)", "starting_structure": "a calculated one from the Materials Project"}, "ground_state": {"method": "r²SCAN+U", "program": "dft", "energy_above_hull_meV_per_atom": 51, "band_gap_eV": 0.0, "magnetic_order": "ferromagnetic", "kind_of_order_is_decided_in_this_method": false}, "notes_on_the_results": {"notes": ["It is a half-metal in HSE06: the minority spin has a gap of 3.39 eV, with the Fermi level about 2.6 eV above the gap's lower edge.", "In r²SCAN+U it is a half-metal too.", "The remaining notes are on the crystal's structure and ground state.", "The magnetic order is undecided, since the lowest states are too close to rank with confidence.", "The ground state's Fermi level lies about 0.9 eV above a gap of about 0.9 eV, with 2 electrons between them for every 22 atoms.", "The crystal comes out as a metal with its U, which suits insulators: a U favours moments, and an order of charges or orbitals that would open a gap can be missed."]}, "run_times": {"this_property": ["HSE06 single point with band energies, 2 runs (22 atoms, 60 k-points, bands at 5 k-points, spin-polarised): 9.3 to 9.9 min each on 16 vCPUs (AMD EPYC).", "PBEsol+U single point, 2 runs (22 atoms, 15 k-points, spin-polarised): 12 to 14 s each on 4 vCPUs (AMD EPYC).", "PBEsol+U search for the lowest filling of the orbitals (22 atoms, 15 k-points, spin-polarised, light settings): 97 s on 4 vCPUs (AMD EPYC).", "Together these used 5.3 vCPU-hours."]}}